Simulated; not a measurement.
{"formula": "Li2Sr2Al(PO4)3", "space_group": "P2_1/c", "property": "effective masses", "method": {"name": "r²SCAN without spin–orbit coupling or phonons, as the bare bands' conductivity masses, averaged over each edge's carriers at 300 K", "program": "The DFT code and BoltzTraP2 26.3.1", "known_error": "We have no test on bands as narrow as its holes', whose masses depend strongly on the functional, and whose real carriers often hop as small polarons, while in our tests the electrons' masses of 12 semiconductors were 8% off HSE06's."}, "notes": ["A carrier's mass is the harmonic mean over directions.", "The distance to the next band is the least at one k-point, among the states within 0.1 eV of the edge.", "A density-of-states mass gives the effective density of states at 300 K, and can lie under the conductivity mass where a band isn't parabolic.", "Values are capped at 50 mₑ. A heavier mass is only rough, and the interpolation's noise can make it far too light.", "The remaining notes are on the crystal's structure and ground state.", "The gap in r²SCAN is typically 20 to 30% too narrow, by our tests."], "values": {"electron_mass_mₑ": 0.56, "electron_masses_by_direction_mₑ": {"along b": 0.59, "across that direction": 0.54}, "electron_density_of_states_mass_mₑ": 0.55, "effective_density_of_conduction_states_at_300_K_per_cm3": 1e+19, "conduction_bottom_at": "Γ", "distance_to_the_next_conduction_band_eV": 0.08, "hole_mass_mₑ": 15, "hole_masses_by_direction_mₑ": {"at 2° from a": 9.0, "at 2° from the normal to the ab plane": 12, "along b": "over 50"}, "hole_density_of_states_mass_mₑ": 8.5, "effective_density_of_valence_states_at_300_K_per_cm3": 6.3e+20, "valence_top_at": "Γ", "distance_to_the_next_valence_band_eV": 0.0}, "structure": {"cell": {"a": 4.936, "b": 22.103, "c": 9.812, "beta": 118.75}, "sites": [["Li", "4e", 0.1717, 0.2329, 0.4305], ["Li", "4e", 0.1802, 0.5685, 0.4029], ["Sr", "4e", 0.478, 0.6612, 0.7418], ["Sr", "4e", 0.4777, 0.1602, 0.2633], ["Al", "4e", 0.4897, 0.5093, 0.2507], ["P", "4e", 0.1262, 0.0658, 0.9028], ["P", "4e", 0.1677, 0.7272, 0.4092], ["P", "4e", 0.1764, 0.0765, 0.4349], ["O", "4e", 0.0935, 0.1266, 0.8251], ["O", "4e", 0.1283, 0.2497, 0.731], ["O", "4e", 0.1491, 0.6574, 0.416], ["O", "4e", 0.1741, 0.567, 0.1328], ["O", "4e", 0.1929, 0.5462, 0.6143], ["O", "4e", 0.1978, 0.7465, 0.0611], ["O", "4e", 0.2434, 0.1448, 0.4554], ["O", "4e", 0.2444, 0.0166, 0.8355], ["O", "4e", 0.2649, 0.0535, 0.3132], ["O", "4e", 0.3575, 0.0702, 0.0799], ["O", "4e", 0.3601, 0.0478, 0.5951], ["O", "4e", 0.454, 0.7443, 0.3941]], "relaxed_in": "r²SCAN", "starting_structure": "a measured one from the Crystallography Open Database"}, "ground_state": {"method": "r²SCAN", "program": "dft", "energy_above_hull_meV_per_atom": 0, "magnetic_order": "none"}, "notes_on_the_results": {"notes": ["Holes, whose edge lies at Γ: 8.98 mₑ at 2° from a, 12.5 at 2° from the normal to the ab plane and 74 along b, with a harmonic mean of 14.7. Their density-of-states mass, with all bands and valleys, is 8.54 mₑ. At the edge's own wavevector, the next band lies 0.01 eV lower. Among the states within 0.1 eV of the edge, that vertical distance falls to zero."]}, "run_times": {"this_property": ["r²SCAN single point with band energies, 6 runs (80 atoms, 12 k-points): from 35 s (bands at 29 k-points) to 4.0 min (bands at 320 k-points) on 16 vCPUs, summing to 12 min.", "BoltzTraP2, band interpolation and Boltzmann transport (80 atoms, 24 bands, 286 irreducible k-points): 21 s on 4 vCPUs (AMD EPYC).", "Together these used 3.2 vCPU-hours."]}}